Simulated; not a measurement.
{"formula": "Cs4EuBr6", "space_group": "R-3c", "property": "relaxed structure and formation energy", "method": {"name": "r²SCAN+rVV10", "program": "dft"}, "notes": ["A learned potential took the relaxation's first steps, and DFT finished it. No distortion of lower symmetry was looked for, except any that an order of spins or orbitals brings, so the crystal may be unstable against one.", "The hull is built from a list of measured and predicted phases of these elements, in the same method. Most of those were relaxed by a learned potential and then loosely by DFT, which in a few left the potential's cell as it was.", "A label such as Cs1 counts that element's sites, in the structure's order.", "The formation energy is relative to bcc Cs, distorted bcc Eu (antiferromagnetic in r²SCAN+rVV10) and solid Br₂.", "Our list of phases has no other structure of this formula, so none was compared.", "r²SCAN can make the volume of a compound of divalent Eu 5% too small.", "r²SCAN+rVV10 can choose the wrong magnetic order, or give one to a crystal that really has none."], "caution": "Some of these results are doubtful; see the notes after them.", "values": {"formation_energy_eV_per_atom": -2.134, "energy_above_hull_meV_per_atom": 9, "cohesive_energy_eV_per_atom": 3.44, "band_gap_eV": 1.15, "gap_is_direct": true, "least_direct_gap_eV": 1.15, "density_g_per_cm3": 4.18, "volume_Å3_per_atom": 41.99, "magnetic_order": "ferromagnetic", "kind_of_order_is_decided_in_this_method": false, "net_moment_μB_per_formula_unit": 7.0, "dimensions_of_bonding": 3, "is_polar": false, "nearest_neighbours_Å": {"Eu–Br": 3.01, "Cs–Br": 3.56}, "neighbours": {"Cs1": "6 Br at 3.56 Å [distorted CsBr₆ trigonal prism]", "Cs2": "8 Br (4 at 3.68, 2 at 3.71 and 2 at 3.80 Å)", "Eu": "6 Br at 3.01 Å [EuBr₆ octahedron]", "Br": "1 Eu at 3.01 Å and 5 Cs at 3.56 to 3.80 Å"}, "lowest_mixture_of_other_formulas": [{"formula": "CsBr", "space_group": "Pm-3m", "share_of_atoms": 0.636, "formation_energy_eV_per_atom": -2.06, "structure_is_from": "the Materials Project"}, {"formula": "CsEu2Br5", "space_group": "P2_1/c", "share_of_atoms": 0.364, "formation_energy_eV_per_atom": -2.291, "structure_is_by_analogy": true}], "energy_above_that_mixture_meV_per_atom": 9}, "structure": {"cell": {"a": 13.605, "c": 17.289}, "sites": [["Cs", "6a", 0, 0, 0.25], ["Cs", "18e", 0.3735, 0, 0.25], ["Eu", "6b", 0, 0, 0], ["Br", "36f", 0.0279, 0.1925, 0.3989]], "relaxed_in": "r²SCAN+rVV10", "before_relaxation": {"source": "a guess, made by putting other elements into another crystal's structure, and relaxing or resizing it with learned potentials", "space_group": "R-3c", "cell": {"a": 13.883, "c": 17.383}, "sites": [["Cs", "6a", 0, 0, 0.25], ["Cs", "18e", 0.3714, 0, 0.25], ["Eu", "6b", 0, 0, 0], ["Br", "36f", 0.0248, 0.1894, 0.3991]]}}, "notes_on_the_results": {"notes": ["The relaxed crystal is itself among the listed phases, one built by analogy with a form of Cs₄EuI₆.", "The magnetic order is undecided, since the lowest states are too close to rank with confidence. The spins lie 8.4 Å or more apart and hardly couple, so they would be paramagnetic at all but the lowest temperatures.", "The band gap is direct, at Γ. Both edges of the gap belong to the majority spin. r²SCAN puts europium's filled 4f states too high, so the real gap may be much wider than r²SCAN's."], "on_the_method": {"known_error": "On compounds with a large volume per atom in our tests, it missed measured formation enthalpies by 0.06 eV per atom and volumes by 1.7% on average. Its competing phases and elements may have used any of our builds. Put on one zero, their energies agreed within 0.13 meV per atom in nine of ten, but about one magnetic run in fifty ended in another state."}}, "run_times": {"relaxation_and_ground_state": ["The learned potential PET-OMat, first guess at the structure, which DFT may not use (22 atoms): 9 s on 4 vCPUs (AMD EPYC).", "r²SCAN+rVV10 single point, 4 runs (spin-polarised): from 16 s (44 atoms, 4 k-points, light settings) to 28 s (22 atoms, 3×3×3 k-mesh) on 16 vCPUs (Intel Xeon), summing to 86 s.", "r²SCAN+rVV10 single point, 2 runs (22 atoms, 2×2×2 k-mesh, spin-polarised, light settings): 23 to 25 s each on 4 vCPUs (Intel Xeon).", "r²SCAN+rVV10 relaxation, 5 runs (spin-polarised): from 27 s (22 atoms, 3×3×3 k-mesh, 5 steps) to 1.8 min (44 atoms, 32 k-points, 2 steps) on 16 vCPUs (Intel Xeon), summing to 3.8 min.", "r²SCAN+rVV10 single point with band energies, 2 runs (22 atoms, 4×4×4 k-mesh, spin-polarised): 45 s (bands at 16 k-points) and 49 s (bands at 24 k-points) on 16 vCPUs (Intel Xeon).", "Together these used 1.9 vCPU-hours."]}}